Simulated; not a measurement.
{"series": "Ions by the loss of Et from AlEtClₙ, in the gas", "what_changes": "the number of Cl ligands, n", "about": "These values are gathered from the members' own records, and the series may have further members that aren't given here. A pair of members is compared in the methods that have both. The methods disagree on it if two put it in opposite orders, each by more than any stated margin, and it's otherwise too close to tell if one is within that margin. Signs are counted likewise. A percentage is null where the mean size is within the margin. Agreement between methods doesn't show that they're right.", "quantities": [{"quantity": "the threshold at 0 K of dissociative attachment, with the electron on what is lost, in eV", "methods_and_checks": ["A threshold is the least energy that an electron has to bring for the parts at rest, with no barrier or resonance calculated, and a negative one means that the step gives out energy. Single points in PySCF, in a triple-zeta basis with diffuse functions (quadruple zeta for CCSD(T)), on ωB97X-D3(BJ) structures, with a shared spin–orbit shift and, unless the value is vertical, zero-point energy. A member may never have been made. Each ion has the lowest form that any start reached. Other isomers weren't searched for, and may lie lower. Thresholds of attachment aren't checked against measurements."], "members": [{"member": "e⁻ + AlEt → Al + C2H5⁻", "ωB97M-V": 3.06, "PBE0-D3(BJ)": 3.02, "r²SCAN-D4": 2.92, "B2GP-PLYP-D3(BJ)": 3.04, "CCSD(T)": 2.99}, {"member": "e⁻ + AlEtCl → AlCl + C2H5⁻", "ωB97M-V": 1.33, "PBE0-D3(BJ)": 1.71, "r²SCAN-D4": 1.78, "B2GP-PLYP-D3(BJ)": 1.56, "CCSD(T)": 1.43}, {"member": "e⁻ + AlEtCl2 → AlCl2 + C2H5⁻", "ωB97M-V": 3.66, "PBE0-D3(BJ)": 3.56, "r²SCAN-D4": 3.46, "B2GP-PLYP-D3(BJ)": 3.61, "CCSD(T)": 3.58}], "agreement": {"margin": 0.05, "all methods": {"on_each_member's_sign": {"agree": 3, "disagree": 0}, "on_each_pair's_order": {"agree": 3, "disagree": 0}}, "PBE0-D3(BJ) against ωB97M-V": {"on_each_member's_sign": {"agree": 3, "disagree": 0}, "on_each_pair's_order": {"agree": 3, "disagree": 0}, "mean_difference": 0.08, "mean_absolute_difference_as_percent_of_the_mean_size": 6.5, "mean_absolute_difference_in_changes_between_members_as_percent_of_their_mean_size": 20.6}, "r²SCAN-D4 against ωB97M-V": {"on_each_member's_sign": {"agree": 3, "disagree": 0}, "on_each_pair's_order": {"agree": 3, "disagree": 0}, "mean_difference": 0.0367, "mean_absolute_difference_as_percent_of_the_mean_size": 9.8, "mean_absolute_difference_in_changes_between_members_as_percent_of_their_mean_size": 27.9}, "B2GP-PLYP-D3(BJ) against ωB97M-V": {"on_each_member's_sign": {"agree": 3, "disagree": 0}, "on_each_pair's_order": {"agree": 3, "disagree": 0}, "mean_difference": 0.0533, "mean_absolute_difference_as_percent_of_the_mean_size": 3.7, "mean_absolute_difference_in_changes_between_members_as_percent_of_their_mean_size": 12.0}, "CCSD(T) against ωB97M-V": {"on_each_member's_sign": {"agree": 3, "disagree": 0}, "on_each_pair's_order": {"agree": 3, "disagree": 0}, "mean_difference": -0.0167, "mean_absolute_difference_as_percent_of_the_mean_size": 3.1, "mean_absolute_difference_in_changes_between_members_as_percent_of_their_mean_size": 7.7}}}, {"quantity": "the threshold at 0 K of dissociative ionisation, in eV", "methods_and_checks": ["A threshold is the least energy that an electron has to bring for the parts at rest, with no barrier or resonance calculated, and a negative one means that the step gives out energy. Single points in PySCF, in a triple-zeta basis with diffuse functions (quadruple zeta for CCSD(T)), on ωB97X-D3(BJ) structures, with a shared spin–orbit shift and, unless the value is vertical, zero-point energy. A member may never have been made. Each ion has the lowest form that any start reached. Other isomers weren't searched for, and may lie lower. The check that follows covers only the members that are marked as within it. On 16 measured thresholds of dissociative ionisation (of halomethanes, three hydrides and three carbonyls), ωB97M-V is off by a mean of 0.25 eV (2.1%), which passes the limit of 3% that was set beforehand, as do its trends."], "members": [{"member": "e⁻ + AlEt → Al⁺ + C2H5 + 2 e⁻", "ωB97M-V": 8.48, "PBE0-D3(BJ)": 8.72, "r²SCAN-D4": 8.65, "B2GP-PLYP-D3(BJ)": 8.58, "CCSD(T)": 8.74}, {"member": "e⁻ + AlEtCl → AlCl⁺ + C2H5 + 2 e⁻", "ωB97M-V": 10.38, "PBE0-D3(BJ)": 10.45, "r²SCAN-D4": 10.31, "B2GP-PLYP-D3(BJ)": 10.36, "CCSD(T)": 10.45}, {"member": "e⁻ + AlEtCl2 → AlCl2⁺ + C2H5 + 2 e⁻", "ωB97M-V": 11.15, "PBE0-D3(BJ)": 11.11, "r²SCAN-D4": 10.98, "B2GP-PLYP-D3(BJ)": 11.09, "CCSD(T)": 11.18}], "agreement": {"margin": 0.05, "all methods": {"on_each_member's_sign": {"agree": 3, "disagree": 0}, "on_each_pair's_order": {"agree": 3, "disagree": 0}}, "PBE0-D3(BJ) against ωB97M-V": {"on_each_member's_sign": {"agree": 3, "disagree": 0}, "on_each_pair's_order": {"agree": 3, "disagree": 0}, "mean_difference": 0.09, "mean_absolute_difference_as_percent_of_the_mean_size": 1.2, "mean_absolute_difference_in_changes_between_members_as_percent_of_their_mean_size": 10.5}, "r²SCAN-D4 against ωB97M-V": {"on_each_member's_sign": {"agree": 3, "disagree": 0}, "on_each_pair's_order": {"agree": 3, "disagree": 0}, "mean_difference": -0.0233, "mean_absolute_difference_as_percent_of_the_mean_size": 1.4, "mean_absolute_difference_in_changes_between_members_as_percent_of_their_mean_size": 12.7}, "B2GP-PLYP-D3(BJ) against ωB97M-V": {"on_each_member's_sign": {"agree": 3, "disagree": 0}, "on_each_pair's_order": {"agree": 3, "disagree": 0}, "mean_difference": 0.00667, "mean_absolute_difference_as_percent_of_the_mean_size": 0.6, "mean_absolute_difference_in_changes_between_members_as_percent_of_their_mean_size": 6.0}, "CCSD(T) against ωB97M-V": {"on_each_member's_sign": {"agree": 3, "disagree": 0}, "on_each_pair's_order": {"agree": 3, "disagree": 0}, "mean_difference": 0.12, "mean_absolute_difference_as_percent_of_the_mean_size": 1.2, "mean_absolute_difference_in_changes_between_members_as_percent_of_their_mean_size": 8.6}}}, {"quantity": "the threshold at 0 K of dissociative attachment, with the electron on what remains, in eV", "methods_and_checks": ["A threshold is the least energy that an electron has to bring for the parts at rest, with no barrier or resonance calculated, and a negative one means that the step gives out energy. Single points in PySCF, in a triple-zeta basis with diffuse functions (quadruple zeta for CCSD(T)), on ωB97X-D3(BJ) structures, with a shared spin–orbit shift and, unless the value is vertical, zero-point energy. A member may never have been made. Each ion has the lowest form that any start reached. Other isomers weren't searched for, and may lie lower. Thresholds of attachment aren't checked against measurements."], "members": [{"member": "e⁻ + AlEt → Al⁻ + C2H5", "ωB97M-V": 2.5, "PBE0-D3(BJ)": 2.13, "r²SCAN-D4": 1.9, "B2GP-PLYP-D3(BJ)": 2.4, "CCSD(T)": 2.34}, {"member": "e⁻ + AlEtCl → AlCl⁻ + C2H5", "ωB97M-V": 1.08, "PBE0-D3(BJ)": 1.05, "r²SCAN-D4": 1.02, "B2GP-PLYP-D3(BJ)": 1.13, "CCSD(T)": 1.06}, {"member": "e⁻ + AlEtCl2 → AlCl2⁻ + C2H5", "ωB97M-V": 0.99, "PBE0-D3(BJ)": 0.95, "r²SCAN-D4": 0.94, "B2GP-PLYP-D3(BJ)": 1.03, "CCSD(T)": 1.01}], "agreement": {"margin": 0.05, "all methods": {"on_each_member's_sign": {"agree": 3, "disagree": 0}, "on_each_pair's_order": {"agree": 2, "disagree": 0, "too_close_to_tell": 1}}, "PBE0-D3(BJ) against ωB97M-V": {"on_each_member's_sign": {"agree": 3, "disagree": 0}, "on_each_pair's_order": {"agree": 3, "disagree": 0}, "mean_difference": -0.147, "mean_absolute_difference_as_percent_of_the_mean_size": 9.6, "mean_absolute_difference_in_changes_between_members_as_percent_of_their_mean_size": 22.5}, "r²SCAN-D4 against ωB97M-V": {"on_each_member's_sign": {"agree": 3, "disagree": 0}, "on_each_pair's_order": {"agree": 3, "disagree": 0}, "mean_difference": -0.237, "mean_absolute_difference_as_percent_of_the_mean_size": 15.5, "mean_absolute_difference_in_changes_between_members_as_percent_of_their_mean_size": 36.4}, "B2GP-PLYP-D3(BJ) against ωB97M-V": {"on_each_member's_sign": {"agree": 3, "disagree": 0}, "on_each_pair's_order": {"agree": 3, "disagree": 0}, "mean_difference": -0.00333, "mean_absolute_difference_as_percent_of_the_mean_size": 4.2, "mean_absolute_difference_in_changes_between_members_as_percent_of_their_mean_size": 9.9}, "CCSD(T) against ωB97M-V": {"on_each_member's_sign": {"agree": 3, "disagree": 0}, "on_each_pair's_order": {"agree": 2, "disagree": 0, "too_close_to_tell": 1}, "mean_difference": -0.0533, "mean_absolute_difference_as_percent_of_the_mean_size": 4.4, "mean_absolute_difference_in_changes_between_members_as_percent_of_their_mean_size": 11.9}}}]}